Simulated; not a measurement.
{"formula": "RbBH4", "space_group": "F-43m", "property": "relaxed structure and ground state", "method": {"name": "vdW-DF-cx", "program": "VASP 6.6.1", "in_general": "The crystal is relaxed with density functional theory in VASP, a plane-wave PAW code, using vdW-DF-cx, a nonlocal van der Waals functional, with spin. DFT starts from a learned potential's guess (PET-MAD or PET-OMat) where that lies near the starting structure, and from the starting structure too where the guess goes far. A few collinear magnetic orders are tried wherever a moment survives, and the relaxation keeps the starting symmetry unless such an order lowers it. All this is at 0 K, for perfectly ordered crystals, without zero-point energy, spin–orbit coupling or a Hubbard U. VASP gives the energies, forces and stresses, and our own optimiser moves the atoms and the cell, with the stress corrected for the finite cutoff.", "caveats": ["At room temperature it is cubic, with its BH₄ ions oriented at random. This is an ordered cubic model, in which they all have the same orientation."]}, "values": {"volume_Å3_per_atom": 13.81, "density_g_per_cm3": 2.01, "formation_energy_eV_per_atom": -0.394, "band_gap_eV": 6.04, "least_direct_gap_eV": 6.15, "magnetic_order": "none"}, "structure": {"cell": {"a": 6.921}, "sites": [["Rb", "4a", 0, 0, 0], ["B", "4b", 0.5, 0.5, 0.5], ["H", "16e", 0.3969, 0.3969, 0.3969]], "relaxed_in": "vdW-DF-cx", "starting_structure": "a calculated one from the Materials Project", "before_relaxation": {"space_group": "F-43m", "cell": {"a": 6.906}, "sites": [["Rb", "4a", 0, 0, 0], ["B", "4b", 0.5, 0.5, 0.5], ["H", "16e", 0.3976, 0.3976, 0.3976]]}}, "notes_on_the_results": {"notes": ["Relaxed RbBH₄: space group F-43m, 6 atoms in the primitive cell, 13.81 Å³ per atom, 2.01 g/cm³", "Neighbours: Rb has 12 H at 2.93 Å. B has 4 H at 1.24 Å. H has 1 B at 1.24 Å and 3 Rb at 2.93 Å.", "Formation energy: −0.394 eV per atom, from bcc Rb (space group Im-3m), α-rhombohedral B (space group R-3m) and H₂ molecules.", "Magnetism: no moments survive from a start with parallel spins.", "Band gap (vdW-DF-cx): 6.04 eV, indirect, from Γ to X. The least direct gap is 6.15 eV, at X."]}, "run_times": {"this_calculation": ["The learned potential PET-MAD, first guess at the structure, which DFT may not use (6 atoms): 17 s on 4 vCPUs (Intel Xeon).", "VASP, vdW-DF-cx single point, 2 runs (6 atoms): 14 s (4×4×4 k-mesh, spin-polarised, light settings) and 17 s (6×6×6 k-mesh) on 16 vCPUs (AMD EPYC).", "The learned potential PET-OMat, finite-difference Hessian to precondition DFT's relaxation (6 atoms): 11 s on 4 vCPUs (Intel Xeon).", "VASP, vdW-DF-cx relaxation (6 atoms, 4×4×4 k-mesh, 3 steps): 28 s on 16 vCPUs (Intel Xeon).", "VASP, vdW-DF-cx single point with band energies (6 atoms, 5×5×5 k-mesh, bands at 65 k-points): 21 s on 16 vCPUs (AMD EPYC).", "Together these used 23 vCPU-minutes."]}}